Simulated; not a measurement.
{"formula": "In(IO3)2(OH)·H2O", "space_group": "P-1", "property": "electric field gradients and quadrupole couplings", "method": {"name": "r²SCAN+rVV10", "program": "dft", "known_error": "In our tests on 74 crystals, 83 quadrupole couplings of various elements lay typically 10% from the measured ones, and within 25% four times in five, though small ones can be far off."}, "notes": ["The gradients are for atoms at rest. Vzz is the tensor's principal value of largest size. A coupling is the size of eQVzz/h, for the isotope's tabulated quadrupole moment Q (Stone, IAEA, INDC(NDS)-0833, 2021). A site's number counts its element's sites in the structure's order.", "Spin–orbit coupling is left out, which can move the gradients at and beside In and I. In our tests it moved some heavy elements' by next to nothing, and Bi's in Bi₂Se₃ by over half.", "Our tests had no ²H. Where water or a CH₃, NH₃ or NH₄ group turns, a measured coupling is an average, and can be far smaller.", "The remaining notes are on the crystal's structure and ground state.", "The gap in r²SCAN+rVV10 is typically 20 to 30% too narrow, by our tests."], "values": {"sites": {"In1": {"Vzz_1e21_V_per_m2": -6.32, "asymmetry": 0.53, "isotope": "115In", "quadrupole_coupling_size_MHz": 118, "highest_NQR_line_MHz": 19.2}, "In2": {"Vzz_1e21_V_per_m2": -10.4, "asymmetry": 0.58, "isotope": "115In", "quadrupole_coupling_size_MHz": 194, "highest_NQR_line_MHz": 31.4}, "H1": {"Vzz_1e21_V_per_m2": 2.77, "asymmetry": 0.11, "isotope": "2H", "quadrupole_coupling_size_MHz": 0.191, "highest_NQR_line_MHz": 0.149}, "H2": {"Vzz_1e21_V_per_m2": 4.2, "asymmetry": 0.11, "isotope": "2H", "quadrupole_coupling_size_MHz": 0.29, "highest_NQR_line_MHz": 0.226}, "H3": {"Vzz_1e21_V_per_m2": 3.72, "asymmetry": 0.12, "isotope": "2H", "quadrupole_coupling_size_MHz": 0.257, "highest_NQR_line_MHz": 0.201}, "I1": {"Vzz_1e21_V_per_m2": -58.1, "asymmetry": 0.16, "Vzz_axis": "at 62° to its shortest bond (to O)", "isotope": "127I", "quadrupole_coupling_size_MHz": 966, "highest_NQR_line_MHz": 288}, "I2": {"Vzz_1e21_V_per_m2": -58.5, "asymmetry": 0.25, "Vzz_axis": "at 54° to its shortest bond (to O)", "isotope": "127I", "quadrupole_coupling_size_MHz": 973, "highest_NQR_line_MHz": 288}, "O1": {"Vzz_1e21_V_per_m2": -9.41, "asymmetry": 0.48, "isotope": "17O", "quadrupole_coupling_size_MHz": 5.82, "highest_NQR_line_MHz": 1.68}, "O2": {"Vzz_1e21_V_per_m2": -14.6, "asymmetry": 0.73, "isotope": "17O", "quadrupole_coupling_size_MHz": 9.05, "highest_NQR_line_MHz": 2.51}, "O3": {"Vzz_1e21_V_per_m2": 14.2, "asymmetry": 0.13, "isotope": "17O", "quadrupole_coupling_size_MHz": 8.77, "highest_NQR_line_MHz": 2.62}, "O4": {"Vzz_1e21_V_per_m2": 14.9, "asymmetry": 0.31, "isotope": "17O", "quadrupole_coupling_size_MHz": 9.22, "highest_NQR_line_MHz": 2.71}, "O5": {"Vzz_1e21_V_per_m2": 14.6, "asymmetry": 0.2, "isotope": "17O", "quadrupole_coupling_size_MHz": 9.04, "highest_NQR_line_MHz": 2.69}, "O6": {"Vzz_1e21_V_per_m2": 14.3, "asymmetry": 0.22, "isotope": "17O", "quadrupole_coupling_size_MHz": 8.87, "highest_NQR_line_MHz": 2.64}, "O7": {"Vzz_1e21_V_per_m2": 14.8, "asymmetry": 0.02, "isotope": "17O", "quadrupole_coupling_size_MHz": 9.18, "highest_NQR_line_MHz": 2.75}, "O8": {"Vzz_1e21_V_per_m2": 14.4, "asymmetry": 0.15, "isotope": "17O", "quadrupole_coupling_size_MHz": 8.91, "highest_NQR_line_MHz": 2.66}}}, "structure": {"cell": {"a": 6.632, "b": 7.277, "c": 7.666, "alpha": 101.12, "beta": 92.41, "gamma": 105.11}, "sites": [["In", "1a", 0, 0, 0], ["In", "1b", 0, 0, 0.5], ["H", "2i", 0.0243, 0.2523, 0.2977], ["H", "2i", 0.1867, 0.5438, 0.4493], ["H", "2i", 0.2384, 0.517, 0.2555], ["I", "2i", 0.2812, 0.4415, 0.8358], ["I", "2i", 0.4831, 0.0229, 0.2629], ["O", "2i", 0.0431, 0.8911, 0.7302], ["O", "2i", 0.1215, 0.4906, 0.3284], ["O", "2i", 0.1207, 0.2952, 0.9725], ["O", "2i", 0.1949, 0.2877, 0.6155], ["O", "2i", 0.2917, 0.9362, 0.4164], ["O", "2i", 0.3028, 0.9594, 0.059], ["O", "2i", 0.4751, 0.6293, 0.1431], ["O", "2i", 0.4805, 0.7188, 0.6771]], "relaxed_in": "r²SCAN+rVV10", "starting_structure": "a measured one from the Crystallography Open Database"}, "ground_state": {"method": "r²SCAN+rVV10", "program": "dft", "energy_above_hull_meV_per_atom": 6, "magnetic_order": "none"}, "notes_on_the_results": {"notes": ["By Löwdin's projections, I1's p orbital along the axis of Vzz holds 1.17 electrons, and the two across it 0.82 each on average; I2's p orbital along the axis of Vzz holds 1.17 electrons, and the two across it 0.83 each on average. These counts move charge from anions to cations, so they compare only between sites with like neighbours, and to about 0.03 electron. In our tests such counts followed large changes of a gradient, but not always those of about 10%."]}, "run_times": {"this_property": ["r²SCAN+rVV10 single point with electric field gradients (28 atoms, 120 k-points): 20 s on 16 vCPUs (AMD EPYC).", "r²SCAN+rVV10 single point (28 atoms, 120 k-points): 32 s on 16 vCPUs (AMD EPYC).", "Together these used 14 vCPU-minutes."]}}